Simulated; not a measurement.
{"fragment": "SiCH3", "formula": "SiCH3", "face": "C54-TiSi₂(111)", "about": "Part of a network of reactions for the thermal atomic layer deposition of TiSi2 on itself. The slab was cut from the crystal at rev-vdW-DF2's lattice (a = 4.805, b = 8.267, c = 8.541 Å), and is 6.9 Å thick, with its lowest 42% of atoms held and Si outermost. In rev-vdW-DF2 it had the lowest surface energy of 26 endings of 9 low-index faces that aren't polar, each in its smallest cell, at chemical potentials midway between those of the film's equilibria with its two neighbouring solids. In rev-vdW-DF2's tests of this slab with Cl, CO and an adatom, a finer k-mesh than the energies' moved an energy of adsorption by up to 0.01 eV (1.1%), a wider cell (where the site was the same) by 0.006 eV (0.5%), and more held layers by 0.04 eV (3.5%), where the percentages are of those energies' mean size. The film is taken to be this form of the crystal, though it may grow in another, or be amorphous.", "method": "Plane-wave PAW DFT. rev-vdW-DF2 made the structures and vibrations, from starts that learned potentials proposed, and r²SCAN+rVV10, optB88-vdW and RPBE are single points on those structures. optB88-vdW is close kin to rev-vdW-DF2, so their agreement shows little, and RPBE has no dispersion, so it binds large fragments too weakly. A star marks what is adsorbed. Each fragment is alone in its cell on a clean face, where a film that grows is crowded and rough. Energies are electronic, with no zero-point energy unless they say so. The slab is Ti24Si48, with its lowest 30 atoms held, in a cell of 1.36 nm² by 22.5 Å, with a dipole correction. Its k-mesh is 2×2 shifted for structures and 3×3 for energies, which are extrapolated from a Gaussian smearing of 0.2 eV. Each energy had a search for lower electronic states. rev-vdW-DF2's also tested for a magnet, and the other methods have spin only where it found one. Free molecules and solids were relaxed in rev-vdW-DF2 too, in cells and meshes of their own, and each method has one cutoff for them and the slab. Atoms count as bonded within 1.22 times the sum of their covalent radii plus 0.1 Å, and hollows of different stacking aren't told apart. Wavenumbers are with the slab held still, so by the reduced mass the stretch of a bond to one of its atoms is too low, by up to about half where that atom is much the lighter.", "search": "The learned potential PET-MAD relaxed 40 starts, which were made by docking it at random sites. It then tried 16 changes to the lowest. Another learned potential relaxed 96 more starts. DFT relaxed 4 of the proposed structures.", "known_errors": ["Against 9 binding energies of H, O and small molecules on Ru, Rh and Ir, derived from measurements, the mean absolute error was 0.33 eV (29% of the mean size) in rev-vdW-DF2, 0.49 (43%) in r²SCAN+rVV10, 0.33 (29%) in optB88-vdW and 0.29 (25%) in RPBE. In rev-vdW-DF2, all of them were too strong. RPBE's error is mostly that of NH₃ and two alkanes, which it binds too weakly or not at all. In rev-vdW-DF2, 7 differences between them of over 0.2 eV (0.61 on average) were 25% off, and 100% had the right sign. So rev-vdW-DF2 missed our pass mark (0.2 eV and 25%, with differences under 50% off and 85% right in sign). Trends between faces are barely tested. No measured case had a halogen, a precursor or a large ligand, or was on Mo or a compound.", "A random 75 early fragments were searched again, about three times as hard and from another seed. In rev-vdW-DF2 that found a state over 0.1 eV lower (3% of a mean formation energy) in 6 of them, by at most 0.8 eV. The larger ones among them had had about 50 to 65 starts on PET-MAD, where later ones have 112."], "formation_energy_eV": {"reaction": "CH4(g) + SiH4(g) → SiCH3* + 2.5 H2(g)", "rev-vdW-DF2": -0.02, "r²SCAN+rVV10": 0.12, "optB88-vdW": 0.15, "RPBE": 0.55, "range": "0.57 eV, 271% of their mean size (0.17 eV without RPBE)", "signs": "too near zero to tell"}, "in_rev-vdW-DF2": {"bonded": "Si to 3 Si and 2 Ti", "bonds_to_the_slab_Å": {"Si5–Si(s)": [2.37, 2.58, 2.65], "Si5–Ti(s)": [2.6, 2.62]}, "own_bonds_Å": {"C1–H2": 1.1, "C1–H3": 1.1, "C1–H4": 1.1, "C1–Si5": 1.89}, "bader_charge_e": -0.15, "bader_charges_e": {"C1": -0.71, "H2": 0.03, "H3": 0.03, "H4": 0.03, "Si5": 0.47}, "work_function_eV": {"clean": 4.68, "with_it": 4.42}, "d_band_centre_of_the_bonded_atoms_when_clean_eV": 1.08, "largest_move_of_a_slab_atom_Å": 0.6, "wavenumbers_cm-1": "61 107 131 183 217 259 677 744 754 1216 1390 1397 2941 3025 3028", "poses_and_their_eV_above_it_on_the_structures_mesh": [["Si to 3 Si and 2 Ti", 0.0], ["Si to 3 Si and 2 Ti", 0.18], ["Si to 3 Si and 2 Ti", 0.21], ["Si to 2 Si and 2 Ti", 0.21]], "structure_Å": "C1 0.00 0.00 2.35; H2 -0.48 0.99 2.44; H3 0.95 0.01 2.90; H4 -0.66 -0.76 2.79; Si5 0.32 -0.41 0.53; Ti(s) -0.53 0.28 -1.83; Ti(s) 2.45 -0.51 -1.00; Si(s) -1.37 -1.93 -0.70; Si(s) 1.29 1.80 -0.56; Si(s) 1.18 -2.58 0.11"}, "run_times": ["a search for a fragment's poses with the learned potential PET-MAD (77 atoms): 165 s on 16 vCPUs (AMD EPYC).", "relaxations with a learned potential, and not DFT (77 atoms): 10 s on one shared H100.", "rev-vdW-DF2 relaxation of a slab, 5 runs (72 to 77 atoms): 25 to 167 s each on 16 vCPUs (AMD EPYC).", "rev-vdW-DF2 single point on a slab, with a search for lower electronic states, 3 runs (72 to 77 atoms): 15 to 275 s each on 16 vCPUs (AMD EPYC).", "r²SCAN+rVV10 single point on a slab, with a search for lower electronic states, 2 runs (72 to 77 atoms): 68 to 170 s each on 16 vCPUs (AMD EPYC).", "optB88-vdW single point on a slab, with a search for lower electronic states, 2 runs (72 to 77 atoms): 23 to 47 s each on 16 vCPUs (AMD EPYC).", "RPBE single point on a slab, with a search for lower electronic states, 2 runs (72 to 77 atoms): 31 to 39 s each on 16 vCPUs (AMD EPYC).", "rev-vdW-DF2 force constants of an adsorbate by finite differences in the DFT code (77 atoms): 455 s on 16 vCPUs (AMD EPYC)."]}